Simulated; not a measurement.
{"formula": "Ac2MgMnS5", "space_group": "Cmc2_1", "property": "magnetic ground state among collinear orders", "method": {"name": "r²SCAN", "program": "dft", "known_error": "On insulators without a U in our tests, it told rightly whether a magnet has a net moment or is an antiferromagnet in 124 of 135, missed measured ordered moments by 0.4 μB on average, and gave an order to 9 of 22 that really have none."}, "notes": ["The moments are spins alone, and a site's is that within a sphere whose radius is about 0.4 of its atom's shortest bond.", "A label such as S3 counts that element's sites, in the structure's order.", "The values with spin–orbit coupling rest on a further run, with no atom moved and the spins started along c. All the others leave it out."], "caution": "Some of these results are doubtful; see the notes after them.", "values": {"magnetic_order": "antiferromagnetic", "kind_of_order_is_decided_in_this_method": true, "net_moment_μB_per_formula_unit": 0.0, "site_moments_μB": {"Mn": [4.08, -4.08], "S3": [0.04, -0.04], "S5": [0.03, -0.03]}, "with_spin_orbit": {"sizes_of_spin_moments_μB": {"Mn": 4.08}}, "without_it_on_the_same_k_points": {"sizes_of_spin_moments_μB": {"Mn": 4.08}}, "list_of_orders": [{"order": "the ground state's order (spins opposed in all of the Mn–Mn pairs at 4.13 Å, none at 6.28 Å and half at 8.76 Å)", "energy_meV_per_magnetic_atom": -57}, {"order": "spins opposed in all of the Mn–Mn pairs at 4.13 Å, half at 6.28 Å and half at 8.76 Å", "energy_meV_per_magnetic_atom": -56}, {"order": "spins opposed in all of the Mn–Mn pairs at 4.13 Å, all at 6.28 Å and half at 8.76 Å", "energy_meV_per_magnetic_atom": -54}, {"order": "spins opposed in none of the Mn–Mn pairs at 4.13 Å, all at 6.28 Å and none at 8.76 Å", "energy_meV_per_magnetic_atom": -5.6}, {"order": "parallel spins", "energy_meV_per_magnetic_atom": 0}]}, "structure": {"cell": {"a": 4.116, "b": 17.062, "c": 11.919}, "sites": [["Mg", "4a", 0, 0.2056, 0], ["Mn", "4a", 0, 0.4416, 0.4439], ["Ac", "4a", 0, 0.1154, 0.6753], ["Ac", "4a", 0, 0.1321, 0.291], ["S", "4a", 0, 0.0513, 0.0394], ["S", "4a", 0, 0.29, 0.6446], ["S", "4a", 0, 0.3113, 0.3501], ["S", "4a", 0, 0.3537, 0.9881], ["S", "4a", 0, 0.4976, 0.7638]], "relaxed_in": "r²SCAN", "starting_structure": "a calculated one from the Alexandria database"}, "ground_state": {"method": "r²SCAN", "program": "dft", "energy_above_hull_meV_per_atom": 2}, "notes_on_the_results": {"notes": ["By their coarse meshes of k-points, the list's energies can be several meV off.", "Spins are opposed in all of the Mn–Mn pairs at 4.12 Å. The spins form alternating (110) layers, 4.0 Å apart.", "This is the lowest state found from nine collinear starts. The list's distances and energies, per Mn, are from rougher runs with fewer k-points, on the structure relaxed from parallel spins. With the two compared states relaxed and with the full k-points, this state lies 60 meV per Mn below parallel spins. The list leaves out further states, from −5.5 up.", "Without a U, the gap in r²SCAN of a compound with moments on an open d shell can be several times too narrow."]}}